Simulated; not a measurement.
{"formula": "Pd3Ag8", "space_group": "C2/m", "property": "plasma frequency and Fermi velocity", "method": {"name": "r²SCAN", "program": "The DFT code and BoltzTraP2 26.3.1", "known_error": "In our tests on 28 metals, its plasma frequencies missed the measured ones by 13% in the median and were mostly too high, most of all in the magnets Fe and FeSn, at 1.7 and 2.6 times the measured."}, "notes": ["BoltzTraP2 interpolated the bands from 7046 irreducible k-points. The sums over the Fermi surface are at 300 K, without spin–orbit coupling. The plasma frequency is Drude's, unscreened. All electrons are taken to have one mean free path λ, which isn't calculated. Correlations that make electrons heavier are left out."], "structure": {"cell": {"a": 9.022, "b": 4.05, "c": 10.316, "beta": 105.3}, "sites": [["Pd", "2a", 0, 0, 0], ["Pd", "4i", 0.0911, 0, 0.6352], ["Ag", "4i", 0.1808, 0, 0.2732], ["Ag", "4i", 0.273, 0, 0.9087], ["Ag", "4i", 0.3649, 0, 0.5446], ["Ag", "4i", 0.4537, 0, 0.1823]], "relaxed_in": "r²SCAN", "starting_structure": "a calculated one from the Alexandria database"}, "values": {"plasma_frequency_eV": 6.35, "rms_fermi_velocity_1e5_m_per_s": 10.4, "resistivity_times_mean_free_path_1e-16_ohm_m2": 13.2, "lowest_plasma_frequency_eV": 5.87, "highest_plasma_frequency_eV": 7.07, "resistivity_times_mean_free_path_along_best_axis_1e-16_ohm_m2": 11.0, "resistivity_times_mean_free_path_along_worst_axis_1e-16_ohm_m2": 15.4}, "ground_state": {"method": "r²SCAN", "program": "dft", "energy_above_hull_meV_per_atom": 0, "magnetic_order": "none"}, "notes_on_the_results": {"notes": ["The plasma frequency is 7.07 eV at 2° from the normal to the bc plane, 6.06 at 2° from c and 5.87 along b, with a root mean square of 6.35. On their own k-mesh, these sums have 0.24 states per eV and atom at the Fermi level.", "The resistivity times λ is 11.0 × 10⁻¹⁶ Ω m² at 3° from the normal to the bc plane, 14.0 at 3° from c and 15.4 along b, with a harmonic mean of 13.2."]}, "run_times": {"this_property": ["r²SCAN single point with band energies, 19 runs (11 atoms, 288 k-points): from 18 s (bands at 125 k-points) to 41 s (bands at 881 k-points) on 16 vCPUs (AMD EPYC), summing to 9.1 min.", "BoltzTraP2, band interpolation and Boltzmann transport, 4 runs (11 atoms, 5 bands): from 15 s (321 irreducible k-points) to 61 s (2,444 irreducible k-points) on 4 vCPUs (AMD EPYC), summing to 1.9 min.", "BoltzTraP2, band interpolation and Boltzmann transport (11 atoms, 5 bands, 7,046 irreducible k-points): 4.5 min on 32 vCPUs (AMD EPYC).", "Together these used 4.9 vCPU-hours."]}}